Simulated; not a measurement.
{"step": "CH2N* → HCN* + H*", "face": "W(110)", "about": "Part of a network of reactions for the thermal atomic layer deposition of W on itself. The slab was cut from the crystal at rev-vdW-DF2's lattice (a = 3.172 Å), and is 6.7 Å thick, with its lowest 50% of atoms held. In rev-vdW-DF2's tests of this slab with Cl, CO and an adatom, a finer k-mesh than the energies' moved an energy of adsorption by up to 0.04 eV (2.1%), a wider cell (where the site was the same) by 0.010 eV (0.5%), and more held layers by 0.02 eV (0.8%), where the percentages are of those energies' mean size.", "method": "Plane-wave PAW DFT in our DFT code. rev-vdW-DF2 made the structures and vibrations, from starts that learned potentials proposed, and r²SCAN+rVV10, optB88-vdW and RPBE are single points on those structures. optB88-vdW is close kin to rev-vdW-DF2, so their agreement shows little, and RPBE has no dispersion, so it binds large fragments too weakly. A star marks what is adsorbed. Each fragment is alone in its cell on a clean face, where a film that grows is crowded and rough. Energies are electronic, with no zero-point energy unless they say so. The slab is W64, with its lowest 32 atoms held, in a cell of 1.14 nm² by 22.5 Å, with a dipole correction. Its k-mesh is 3×3 for structures and 3×3 for energies, which are extrapolated from a Gaussian smearing of 0.2 eV. Each energy had a search for lower electronic states. rev-vdW-DF2's also tested for a magnet, and the other methods have spin only where it found one. Wavenumbers are with the slab held still, so by the reduced mass the stretch of a bond to one of its atoms is too low, by up to about half where that atom is much the lighter. Reactants and products are each at their lowest found, and apart, from runs that aren't among those timed here. Atoms count as bonded within 1.22 times the sum of their covalent radii plus 0.1 Å, and hollows of different stacking aren't told apart.", "search": "The learned potential PET-MAD began 18 scans and 40 guesses with the bonds half made, and refined the lowest, which it also tried at 24 other places. Another learned potential climbed from 32 copies of the lowest tops. DFT tried 3 of the lowest paths, and a lower one may exist. Moves between sites and conformers are taken to be faster than the step. One calculator jumped between all these structures, which is the likely cause of any warning on its trajectory's energy.", "known_errors": ["Against 15 barriers of small molecules on Ru, Rh, Ir and NiAl, derived from measurements (three are those of functionals that match molecular beams, one of them RPBE), the mean absolute error was 0.41 eV (46% of the mean size) in rev-vdW-DF2, 0.50 (55%) in r²SCAN+rVV10, 0.35 (39%) in optB88-vdW and 0.16 (18%) in RPBE. On average rev-vdW-DF2 put the 7 from the gas 0.56 eV (77%) too low, the 5 splittings on the surface 0.29 eV (31%) too low and the 3 recombinations 0.28 eV (22%) too high. In rev-vdW-DF2, 29 differences between them of over 0.2 eV (0.87 on average) were 58% off, and 86% had the right sign. So rev-vdW-DF2 missed our pass mark (0.2 eV and 25%, with differences under 50% off and 85% right in sign). RPBE met it. Trends between faces are barely tested. No measured case had a halogen, a precursor or a large ligand, or was on Mo or a silicide.", "A random 162 steps were searched again on PET-MAD alone, about three times as hard and from another seed. In rev-vdW-DF2 its top was over 0.1 eV lower (about 14% of a typical barrier) in 24, and that much higher in 11. Only 10 of the lower ones were converged saddles that lead to the products, and those were at most 0.5 eV lower.", "As a test of the program alone, VASP made r²SCAN+rVV10 single points on the same structures for 1099 steps of smaller fragments without spin. Its barriers differed from our DFT code's by a mean 0.004 eV (0.6% of their mean size), and by at most 0.03."], "outcome": "The top is a saddle that was converged on DFT's forces, with a negative curvature along its mode. DFT relaxations from its two sides gave the structures before and after it. Those could stop at 0.05 eV/Å, so either may be a shelf and no true minimum.", "top_above_the_reactants_eV": {"rev-vdW-DF2": 0.38, "r²SCAN+rVV10": 0.27, "optB88-vdW": 0.49, "RPBE": 0.45, "range": "0.22 eV, 55% of their mean size (0.22 eV without RPBE)"}, "reaction_energy_eV": {"rev-vdW-DF2": -0.84, "r²SCAN+rVV10": -1.12, "optB88-vdW": -0.72, "RPBE": -0.79, "range": "0.40 eV, 46% of their mean size (0.40 eV without RPBE)", "signs": "agree"}, "rates": {"about": "By transition-state theory, at kT/h over the highest in free energy of the top and the two sides, with no tunnelling, diffusion or count of equivalent paths. Where two fragments meet, a constant is per site, and is to be multiplied by both coverages. The adsorbate's atoms vibrate harmonically on a rigid slab, with imaginary modes and those under 50 cm⁻¹ raised to that, which understates the entropy of what is loosely bound.", "°C": [200, 300, 400], "forward": {"rev-vdW-DF2_zero_point_change_to_the_top_eV": -0.16, "rev-vdW-DF2_prefactor_over_the_top_at_300_°C_per_s": "6.9e+12", "log10_rate_constant_per_s": {"rev-vdW-DF2": [10.4, 10.9, 11.3], "r²SCAN+rVV10": [11.6, 11.9, 12.1], "optB88-vdW": [9.3, 10.0, 10.5], "RPBE": [9.7, 10.3, 10.7], "range": [2.3, 1.9, 1.6], "range_without_RPBE": [2.3, 1.9, 1.6]}}, "backward": {"rev-vdW-DF2_zero_point_change_to_the_top_eV": -0.02, "rev-vdW-DF2_prefactor_over_the_top_at_300_°C_per_s": "1.1e+13", "log10_rate_constant_per_s": {"rev-vdW-DF2": [0.2, 2.5, 4.1], "r²SCAN+rVV10": [-1.6, 1.0, 2.8], "optB88-vdW": [0.4, 2.6, 4.2], "RPBE": [0.0, 2.3, 3.9], "range": [2.0, 1.6, 1.4], "range_without_RPBE": [2.0, 1.6, 1.4]}}}, "in_rev-vdW-DF2": {"apart": {"CH2N*": "C to 1 W; N to 3 W", "HCN*": "C to 3 W; N to 3 W", "H*": "H to 3 W"}, "along_the_path": {"before": {"eV_against_the_top_on_the_structures_mesh": -0.34, "parting_C1–H2_Å": 1.1, "bonded": "C to 2 W; N to 3 W"}, "top": {"eV_against_the_top_on_the_structures_mesh": 0.0, "parting_C1–H2_Å": 1.45, "bonded": "C to 3 W; H to 1 W; N to 3 W"}, "after": {"eV_against_the_top_on_the_structures_mesh": -1.15, "parting_C1–H2_Å": 3.25, "bonded": "C to 3 W; H to 3 W; N to 3 W"}}, "at_the_top": {"bonds_to_the_slab_Å": {"C1–W(s)": [2.19, 2.3, 2.56], "H2–W(s)": [1.83], "N4–W(s)": [2.04, 2.08, 2.29]}, "own_bonds_Å": {"C1–H3": 1.1, "C1–N4": 1.42}, "bader_charge_e": -1.4, "bader_charges_e": {"C1": -0.12, "H2": -0.13, "H3": 0.1, "N4": -1.25}, "work_function_eV": {"clean": 5.02, "with_it": 4.78}, "d_band_centre_of_the_bonded_atoms_when_clean_eV": 0.0, "largest_move_of_a_slab_atom_Å": 0.1, "wavenumbers_cm-1": "730i 245 327 366 455 508 658 907 1051 1123 1690 2980", "structure_Å": "C1 0.00 0.00 1.64; H2 -0.80 -1.20 1.77; H3 0.32 -0.08 2.69; N4 -0.85 1.09 1.32; W(s) -1.32 -0.77 0.07; W(s) 0.57 1.89 0.03; W(s) 1.50 -0.70 0.04; W(s) -2.25 1.90 0.08"}}, "run_times": ["a search for a fragment's poses with the learned potential PET-MAD (68 atoms): 195 s on 16 vCPUs (Intel Xeon).", "a search for a step's saddles with the learned potential PET-MAD (68 atoms): 870 s on 16 vCPUs (Intel Xeon).", "rev-vdW-DF2 search for a saddle and its ends in our DFT code, with the learned potential PET-MAD choosing the steps, 2 runs (68 atoms): 706 to 3,103 s each on 16 vCPUs (AMD EPYC, Intel Xeon).", "rev-vdW-DF2 relaxation of a slab in our DFT code (64 atoms): 78 s on 16 vCPUs (Intel Xeon).", "rev-vdW-DF2 single point on a slab in our DFT code, with a search for lower electronic states, 3 runs (64 to 68 atoms): 35 to 337 s each on 16 vCPUs (AMD EPYC).", "r²SCAN+rVV10 single point on a slab in our DFT code, with a search for lower electronic states, 2 runs (64 to 68 atoms): 110 to 196 s each on 16 vCPUs (AMD EPYC, Intel Xeon).", "optB88-vdW single point on a slab in our DFT code, with a search for lower electronic states, 2 runs (64 to 68 atoms): 75 to 156 s each on 16 vCPUs (AMD EPYC, Intel Xeon).", "RPBE single point on a slab in our DFT code, with a search for lower electronic states, 2 runs (64 to 68 atoms): 36 to 49 s each on 16 vCPUs (AMD EPYC).", "searches for saddles and their ends with a learned potential, and not DFT (68 atoms): 16 s on one shared H100.", "rev-vdW-DF2 force constants of an adsorbate by finite differences in our DFT code (68 atoms): 572 s on 16 vCPUs (AMD EPYC)."]}